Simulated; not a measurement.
{"material": "amorphous Hf₄₆La₃₉Ta₁₅ oxide", "family": "optical oxide films and glasses", "design": {"base": "Hf", "second": "Ta", "second_percent": 15, "third": "La", "third_percent": 39, "fourth": null, "fourth_percent": 0}, "nominal_atomic_percent": {"Hf": 15.97, "La": 13.54, "O": 65.28, "Ta": 5.21}, "method": "The learned potential PET-MAD-S 1.6 cooled 6 melts of about 99 atoms (starting temperature 4000 to 4500 K) at 88 to 99 K/ps, with its pressure corrected to DFT's, to 45% of their starting temperature, and then to 300 K in a few ps. r²SCAN+rVV10 then relaxed each glass's atoms and volume at 0 K. Springs kept the hot anions from pairing. So fast a quench leaves more disorder than a real glass has, and the composition may really crystallise or unmix. VASP then calculated the cells in r²SCAN+rVV10 at one k-point, without spin. A cell counts as relaxed if no force is over 0.15 eV/Å. A learned potential proposes how the ions follow a strain or a field, and directions in which it slides are pinned. That can leave one cell's modulus a fifth too high. The moduli are Voigt's averages, an upper bound. Neighbours are counted within 1.32 times the cation's usual distance to its three nearest anions, and their means are over the cations. The mean bond length averages each kind of bond's median. The formation energy is from the elements' crystals and molecules, whose runs had their own cutoff and k-meshes, with no correction. The electrons' responses are plain r²SCAN's. The spectrum is of independent electrons on a finer mesh, with the empty bands raised by HSE06's shift. Tauc's line is fitted where α is 30,000 to 200,000 per cm, and no gap is given where it ends well below the cells' lowest transitions. The index is at 633 nm, from ε∞ in a finite field, with that spectrum's dispersion.", "check_against_measurements": {"summary": "Against measurements on dense films and bulk glasses of oxides and oxynitrides, this method's mean error, and its root-mean-square error in a change, were: density 1% low and 5% (45 cases); Young's modulus 18% low and 21% (29 cases); index 1% high and 3% (34 cases); dielectric constant κ 3% low and 37% (76 cases); Tauc gap 13% low and 23% (31 cases, and 1 with no value). Over amorphous materials of all sorts, they were 1% high and 2% for 50 bond lengths, and 1% high and 13% for 53 coordination numbers. No formation energy or thermal conductivity was compared.", "properties": {"density": {"bar": "met", "least_change_taken_as_resolved": "12%"}, "Young's modulus": {"bar": "missed, with an error in a change of 21% (23% among films), against a bar of 11% and 64% for predicting no change", "least_change_taken_as_resolved": "26%"}, "refractive index": {"bar": "missed, with an error in a change of 4.1% among films, against a bar of 3.5% and 19% for predicting no change", "least_change_taken_as_resolved": "7%"}, "dielectric constant κ": {"bar": "missed, with an error in a change of 37% (45% among films), against a bar of 15% and 90% for predicting no change", "least_change_taken_as_resolved": "57%"}, "Tauc gap": {"bar": "missed, with an error in a change of 23%, against a bar of 9% and 39% for predicting no change", "least_change_taken_as_resolved": "26%"}, "mean bond length": {"bar": "missed, with an error in a change of 2.7% among films, against a bar of 2% and 22% for predicting no change", "least_change_taken_as_resolved": "4%"}, "mean coordination number": {"bar": "missed, with an error in a change of 13% (15% among films), against a bar of 10% and 69% for predicting no change", "least_change_taken_as_resolved": "17%"}}}, "known_limit": "In the comparison with measurements, five of nine films with much La or Zr had a calculated κ of 1.6 to 1.8 times the measured one, though two of LaLuO₃ had a third too little. So a rise in κ that comes from adding either may not be real.", "density_g_per_cm3": {"mean": 7.912, "standard_error": 0.12, "cells": 6}, "youngs_modulus_gpa": {"mean": 106.242, "standard_error": 4.823, "cells": 6}, "refractive_index": {"mean": 2.072, "standard_error": 0.014, "cells": 4}, "static_dielectric_constant": {"mean": 22.887, "standard_error": 1.751, "cells": 4}, "tauc_gap_ev": {"mean": 5.314, "standard_error": 0.059, "cells": 4}, "mean_coordination": {"mean": 6.551, "standard_error": 0.088, "cells": 6}, "mean_bond_length_angstrom": {"mean": 2.263, "standard_error": 0.004, "cells": 6}, "formation_energy_ev_per_atom": {"mean": -3.665, "standard_error": 0.01, "cells": 6}, "reuss_lower_bound_on_youngs_modulus_gpa": 93.366, "neighbours": {"Hf": {"O": {"number": 6.053, "median_distance_angstrom": 2.091}}, "La": {"O": {"number": 7.519, "median_distance_angstrom": 2.512}}, "O": {"Hf": {"number": 1.478, "median_distance_angstrom": 2.091}, "La": {"number": 1.566, "median_distance_angstrom": 2.512}, "Ta": {"number": 0.442, "median_distance_angstrom": 1.959}}, "Ta": {"O": {"number": 5.548, "median_distance_angstrom": 1.959}}}, "spectrum": {"note": "Near and below the gap it includes the defect states that so fast a quench leaves.", "photon_energy_ev": [4.3, 4.8, 5.3, 5.8, 6.3, 6.8, 7.3, 7.8, 8.3], "epsilon_2": [0.0, 0.003, 0.056, 0.426, 1.652, 3.322, 4.503, 4.799, 4.927]}, "notes_on_the_results": {"remarks": ["HSE06's highest filled and lowest empty levels at Γ, which may be a defect's, lie 5.06, 4.79, 5.13, 4.94 eV apart in the cells. It puts the six levels on each side of the gap 1.11 eV further apart, on average, than r²SCAN does.", "Tauc's line is fitted to the cells' mean r²SCAN spectrum of independent electrons, raised by that much, where α is 30,000 to 200,000 cm⁻¹. α first reaches 10,000 cm⁻¹ at 5.45 eV and 100,000 cm⁻¹ at 6.05 eV.", "The cells' own indices are 2.084, 2.103, 2.039, 2.063, and those cells' mean density is 7.948 g/cm³."]}, "run_times": ["melt and quench on the learned potential PET-MAD-S 1.6 (with VASP's single points, to correct its pressure), 6 runs (98 to 103 atoms): 4,808 to 5,648 s each on 4 vCPUs (Intel Xeon).", "r²SCAN+rVV10 relaxation in VASP, 6 runs (98 to 103 atoms): 668 to 6,253 s each on 16 vCPUs (AMD EPYC).", "r²SCAN response to a field in VASP, 4 runs (98 to 101 atoms): 3,269 to 5,103 s each on 16 vCPUs (AMD EPYC).", "r²SCAN+rVV10 force constants in VASP, 4 runs (98 to 101 atoms): 1,169 to 1,906 s each on 16 vCPUs (AMD EPYC, Intel Xeon).", "r²SCAN+rVV10 elastic constants in VASP, 6 runs (98 to 103 atoms): 1,565 to 2,874 s each on 16 vCPUs (AMD EPYC, Intel Xeon).", "HSE06 levels in VASP, 4 runs (98 to 101 atoms): 478 to 561 s each on 16 vCPUs (AMD EPYC).", "r²SCAN optical spectrum in VASP, 4 runs (98 to 101 atoms): 991 to 1,657 s each on 16 vCPUs (AMD EPYC, Intel Xeon).", "r²SCAN response to a field in VASP (again, by damped steps, as the Born charges had missed their sum rule) (98 atoms): 5,458 s on 16 vCPUs (AMD EPYC)."]}